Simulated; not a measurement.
{"formula": "RhPSe", "space_group": "P2_13", "property": "point defect", "of": {"defect": "Br on Se's site"}, "method": {"name": "HSE06 supercell at one k-point, with the atoms held where r²SCAN left them after a search in PBEsol, and corrected for its size", "program": "VASP 6.6.1, with our DFT code for the band gap and the permittivities, and pydefect 0.10.1 for the correction", "known_error": "Twenty donors' levels were 0.13 eV from measured ones on average, but the eight deeper than 0.1 eV were 0.3 off and the worst 1.2."}, "notes": ["Charges from +1 to −1 were calculated, in a supercell of 48 atoms whose images lie 10.1 Å apart. There, at one mean-value k-point, away from Γ, VASP relaxed ten defect structures with PBEsol, and then, with r²SCAN, the best at each charge that the defect held. A relaxation stops, often at its first step in the second functional, once it is predicted to gain under 4 meV more in the first or 8 meV in the second, and that gain is counted. One that runs out of steps may have up to 50 meV left. The size correction (after Kumagai and Oba) uses a static permittivity of 20.", "Only the nearest neighbours are listed, so longer bonds may be left out.", "A shallow level's depth isn't the hybrid's own, since the model takes its mass and permittivity from the study in r²SCAN.", "The remaining notes are on the crystal's structure and ground state.", "A real form can lie above another if it is made at high pressure or temperature. DFT can also misrank two forms, as r²SCAN puts rutile above anatase, and hcp Co above bcc.", "The gap in r²SCAN is typically 20 to 30% too narrow, by our tests."], "caution": "Some of these results are doubtful; see the notes after them.", "values": {"host_band_gap_eV": 1.85, "stable_charges": [1, 0], "further_charges_may_be_stable": true, "transition_levels": [{"charges": "+1/0", "above_valence_band_eV": 1.83, "below_conduction_band_eV": 0.02, "kind": "shallow donor"}]}, "structure": {"cell": {"a": 5.826}, "sites": [["Rh", "4a", 0.0138, 0.0138, 0.0138], ["P", "4a", 0.6135, 0.6135, 0.6135], ["Se", "4a", 0.3847, 0.3847, 0.3847]], "relaxed_in": "r²SCAN", "starting_structure": "a calculated one from the Materials Project"}, "ground_state": {"method": "r²SCAN", "program": "our DFT code", "energy_above_hull_meV_per_atom": 20, "magnetic_order": "none"}, "notes_on_the_results": {"notes": ["VASP then ran HSE06 on two of the defect's structures and on the perfect cell, with the atoms held. Those are the states that were stable in r²SCAN or might become so, and the hybrid hasn't tested any other charge. The valence-band top is the perfect cell's highest level, moved by r²SCAN's step from its k-point to the true top, and the gap of 1.8 eV is HSE06's by our DFT code.", "As the Fermi level rises through the gap, the defect's charge goes from +1 to 0. (+1/0) is shallow: no deeper state of its electron was found, and a hydrogen-like model with a calculated band mass of 0.48 free-electron masses binds it by roughly 0.016 eV. No negative state was found to be stable in the gap.", "Counting from the valence-band top, the study from r²SCAN's energies, in the same gap, has (+1/0) shallow, about 0.016 eV from the conduction-band bottom by a hydrogen-like model.", "At a charge of +1, it has 1 P at 2.44 Å and 3 Rh at 2.55 Å, where Se had 1 P at 2.31 Å and 3 Rh at 2.51 Å.", "In HSE06 some of the charge is in a band at a charge of 0, so that state is left out.", "This method can miss carriers that trap themselves on low-spin Co in its oxides, so it may miss one on Rh here, and a shallow level may in truth be deep. At a charge of −1 the extra electrons spread widely from each of the search's usual starting structures that settled in PBEsol, whose conduction band lies too low. So four distorted starting structures were relaxed again at a k-point where that band lies 0.13 eV higher. None gave a settled structure with those electrons localised in the gap. A DX centre isn't ruled out.", "These further numbers aren't settled. A state at a charge of 0 isn't counted, since some of the charge is in a band. If it is counted, then by HSE06's own states, at +1 and 0, (+1/0) lies 0.22 eV below the conduction-band bottom. The energy of so spread an electron depends on the cell. At its one k-point, the perfect crystal's lowest empty level lies 0.11 eV above the conduction-band bottom, and the electron gains up to 0.17 eV by exchange with itself.", "The remaining notes are on the crystal's structure and ground state.", "The crystal lies 20 meV per atom above another structure of this formula, one from Alexandria in space group Pca2_1."]}, "run_times": {"this_property": ["Our DFT code, r²SCAN single point (12 atoms, 54 k-points): 7 s on 4 vCPUs (AMD EPYC).", "Our DFT code, HSE06 single point with band energies (12 atoms, 5×5×5 k-mesh, bands at 3 k-points): 1.7 min on 16 vCPUs (AMD EPYC).", "Our DFT code, r²SCAN single point with band energies (12 atoms, 5×5×5 k-mesh, bands at 4 k-points): 11 s on 4 vCPUs (AMD EPYC).", "Our DFT code, r²SCAN DFPT Γ-point phonons, permittivity and Born charges with their ground state (12 atoms, 5×5×5 k-mesh, further k-points of its own for the field's response): 39 s on 16 vCPUs (AMD EPYC).", "pydefect, finite-size charge corrections, 11 runs: 1 to 3 s each on 4 vCPUs, summing to 23 s.", "Its runs, timed or not, include those on the perfect crystal, and the semilocal search for the defect's structures."]}}